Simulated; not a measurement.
{"formula": "MgNiGe2O6", "space_group": "P2_1/c", "property": "effective masses", "method": {"name": "r²SCAN+U without spin–orbit coupling or phonons, as the bare bands' conductivity masses, averaged over each edge's carriers at 300 K", "program": "The DFT code and BoltzTraP2 26.3.1"}, "notes": ["A carrier's mass is the harmonic mean over directions.", "The distance to the next band is the least at one k-point, among the states within 0.1 eV of the edge.", "The moments are held in their order, which a real crystal may have lost at 300 K. Another order, even of nearly the same energy, can halve or double a heavy mass.", "Values are capped at 50 mₑ. A heavier mass is only rough, and the interpolation's noise can make it far too light.", "These masses can depend strongly on the U, and with the same U two codes differed by a quarter in one of our tests. Real carriers in such a crystal may hop as small polarons, which are left out.", "Coordinates of k are in the reciprocal axes of the conventional cell.", "The remaining notes are on the crystal's structure and ground state.", "In our tests on oxides of divalent Mn or Ni, the gap in r²SCAN with a U was mostly too narrow, by up to 1.8 eV.", "r²SCAN+U can choose the wrong magnetic order, or give one to a crystal that really has none."], "caution": "Some of these results are doubtful; see the notes after them.", "structure": {"cell": {"a": 9.694, "b": 8.902, "c": 5.336, "beta": 103.57}, "sites": [["Mg", "4e", 0.243, 0.0088, 0.445], ["Ni", "4e", 0.2461, 0.6585, 0.4537], ["Ge", "4e", 0.0569, 0.1603, 0.8352], ["Ge", "4e", 0.4584, 0.1557, 0.2465], ["O", "4e", 0.1128, 0.1773, 0.1808], ["O", "4e", 0.1285, 0.6627, 0.7367], ["O", "4e", 0.1388, 0.0111, 0.7292], ["O", "4e", 0.3572, 0.6601, 0.1718], ["O", "4e", 0.3747, 0.5149, 0.6935], ["O", "4e", 0.3857, 0.2068, 0.514]], "relaxed_in": "r²SCAN+U (U = 2.4 eV on Ni)", "starting_structure": "a calculated one from the Materials Project"}, "values": {"electron_mass_mₑ": 0.38, "electron_masses_by_direction_mₑ": {"normal to the ab plane": 0.37, "along a": 0.39, "along b": 0.39}, "electron_density_of_states_mass_mₑ": 0.37, "effective_density_of_conduction_states_at_300_K_per_cm3": 5.7e+18, "conduction_bottom_at": "Γ", "distance_to_the_next_conduction_band_of_its_spin_eV": 1.27, "hole_mass_mₑ": 6.1, "hole_masses_by_direction_mₑ": {"along c": 2.3, "along b": 18, "normal to the bc plane": "over 50"}, "hole_density_of_states_mass_mₑ": 7.1, "effective_density_of_valence_states_at_300_K_per_cm3": 4.7e+20, "valence_top_at": "zone-boundary point k = (0.5, 0, 0)", "distance_to_the_next_valence_band_of_its_spin_eV": 0.03}, "ground_state": {"method": "r²SCAN+U", "program": "dft", "energy_above_hull_meV_per_atom": 25, "magnetic_order": "antiferromagnetic"}, "notes_on_the_results": {"notes": ["The valence band comes within 0.02 eV of its top at Γ too.", "Holes, whose edge lies at the zone-boundary point k = (0.5, 0, 0): 2.31 mₑ along c, 17.8 along b and 340 normal to the bc plane, with a harmonic mean of 6.09. Their band comes within 0.02 eV of that edge at Γ, where the gap counts as direct. Their density-of-states mass, with all bands and valleys, is 7.09 mₑ. At the edge's own wavevector, the next band of its spin lies 0.19 eV lower. Among the states within 0.1 eV of the edge, that vertical distance falls to about 0.03 eV.", "The remaining notes are on the crystal's structure and ground state.", "Another structure of this formula, one from the Materials Project in space group C2/c, lies 12 meV per atom below the crystal."], "on_the_method": {"known_error": "We have no test on magnets or on bands as narrow as its holes', whose masses depend strongly on the functional and the U, and whose real carriers often hop as small polarons."}}, "run_times": {"this_property": ["r²SCAN+U single point with band energies, 8 runs (40 atoms, 84 k-points, spin-polarised): from 2.5 min (bands at 42 k-points) to 8.2 min (bands at 244 k-points) on 16 vCPUs (Intel Xeon), summing to 41 min.", "BoltzTraP2, band interpolation and Boltzmann transport (40 atoms, 14 bands, 501 irreducible k-points): 28 s on 4 vCPUs (AMD EPYC).", "Together these used 11 vCPU-hours."]}}